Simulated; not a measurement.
{"formula": "Pb4O(BO3)(PO4)", "space_group": "P2_1/c", "property": "refractive index and optical absorption", "method": {"name": "r²SCAN by independent particles, moved to HSE06's gap, without excitons, local fields, phonons or spin–orbit coupling", "program": "dft", "known_error": "In our tests on 54 crystals with direct gaps over 1.2 eV, it missed the refractive index measured below the gap by 3% on average, while Abbe numbers were about a quarter too high, and absorption near the edge was often only half the measured."}, "notes": ["If p, d or f levels of Pb form a band edge, spin–orbit coupling mixes them, which can brighten a weak or forbidden transition, though not one that parity forbids, and can shrink the spread between polarisations.", "The onsets share the error of HSE06's gap. In our tests on 56 compounds of Tl, Pb or Bi, HSE06 without spin–orbit coupling missed the measured gap by 0.5 eV on average, and was usually too wide.", "The remaining notes are on the crystal's structure and ground state.", "The gap in r²SCAN is typically 20 to 30% too narrow, by our tests.", "With spin–orbit coupling a gap in r²SCAN is usually too narrow, so it needn't be nearer the real one than the gap without."], "caution": "Some of these results are doubtful; see the notes after them.", "values": {"refractive_index_at_long_wavelengths": 2.1, "electronic_permittivity": 4.42, "refractive_index_at_589_nm": 2.17, "refractive_index_at_589_nm_by_polarisation": {"nearly perpendicular to the ab plane": 2.13, "along b": 2.19, "at 5° from a": 2.2}, "birefringence_at_long_wavelengths": 0.048, "birefringence_at_589_nm": 0.064, "abbe_number": 22, "onset_of_direct_absorption_at_1_per_μm_eV": 4.01, "onset_above_band_gap_eV": 0.1, "onset_of_direct_absorption_at_10_per_μm_eV": 4.2, "direct_absorption_at_589_nm_per_μm": 0, "efficiency_of_an_ideal_solar_cell_0.5_μm_thick_by_direct_absorption_percent": 0.0}, "structure": {"cell": {"a": 10.202, "b": 7.029, "c": 13.004, "beta": 112.93}, "sites": [["Pb", "4e", 0.0465, 0.1966, 0.4247], ["Pb", "4e", 0.2594, 0.0086, 0.7938], ["Pb", "4e", 0.2724, 0.5085, 0.7688], ["Pb", "4e", 0.3662, 0.7278, 0.0674], ["B", "4e", 0.0398, 0.7396, 0.3585], ["P", "4e", 0.3974, 0.2503, 0.1031], ["O", "4e", 0.0251, 0.126, 0.5983], ["O", "4e", 0.0347, 0.0973, 0.2123], ["O", "4e", 0.1851, 0.7484, 0.8859], ["O", "4e", 0.2098, 0.7202, 0.1639], ["O", "4e", 0.2941, 0.0821, 0.0917], ["O", "4e", 0.3242, 0.1093, 0.5055], ["O", "4e", 0.4323, 0.1417, 0.7141], ["O", "4e", 0.4627, 0.6767, 0.4022]], "relaxed_in": "r²SCAN", "starting_structure": "a measured one from the Crystallography Open Database"}, "ground_state": {"method": "r²SCAN", "program": "dft", "energy_above_hull_meV_per_atom": 0, "magnetic_order": "none"}, "notes_on_the_results": {"notes": ["Every transition is moved up by 0.63 eV, which makes the least direct gap 4.01 eV, as in HSE06. The band gap in HSE06 is 3.91 eV, and without phonons nothing is absorbed between the two.", "The transition across r²SCAN's least direct gap, at Γ, is weak: its Kane energy 2|p|²/m is 0.72 eV, as a mean over polarisations. That is summed over the 2 transitions within about 0.03 eV of the lowest. The first transition at that point whose mean Kane energy is 1 eV or more lies 0.59 eV higher.", "Some polarisation reaches 1 per μm at 4.01 eV, and at 4.27 eV all of them do, a spread of 0.25 eV. The first polarisation lies nearly perpendicular to the bc plane and the last at 9° from c, 84° apart.", "Up to 11 eV, the mean ε₂, smoothed by 0.1 eV, has a peak of 6.0 at 6.7 eV.", "Spin–orbit coupling, which is left out, narrows the least direct gap by 0.22 eV, and may move the onsets by as much.", "The remaining notes are on the crystal's structure and ground state.", "The ground state's band edges weren't searched for again with spin–orbit coupling, so its gap with that may be too wide."]}, "run_times": {"this_property": ["HSE06 single point with band energies (56 atoms, 9 k-points, bands at 8 k-points): 45 s on 32 vCPUs (AMD EPYC).", "r²SCAN single point with independent-particle optics (56 atoms, 24 k-points, 12-point k-mesh for the optics, 401 bands, k·p interpolation between the k-points): 61 s on 16 vCPUs (AMD EPYC).", "r²SCAN single point with independent-particle optics (56 atoms, 24 k-points, 1 k-point for the optics, 90 empty bands): 38 s on 16 vCPUs (AMD EPYC).", "Together these used 50 vCPU-minutes."]}}